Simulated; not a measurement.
{"formula": "FrAuNpTe3", "space_group": "Cmcm", "property": "Mössbauer parameters", "of": {"nucleus": "237Np"}, "method": {"name": "r²SCAN+rVV10", "program": "dft", "known_error": "In our tests its isomer shifts missed 6 measured ones by 6 mm/s on average, of a range of 92."}, "notes": ["The parameters are for atoms at rest. They are calculated with harder PAW data than usual. Velocities are for the γ ray of 59.54 keV. The coupling is eQVzz, for the ground level's tabulated quadrupole moment Q of +3886 mb (Stone, IAEA, INDC(NDS)-0833, 2021).", "The isomer shift is against NpAl₂, from the density at the nucleus by a straight line that is fitted to the measured shifts of 6 sites. So few sites, of which only one is in a metal, make the known error itself unsure. The one of Np(VI) was missed by 16 mm/s when it was left out of the fit. We haven't compared this nucleus's calculated couplings with measured ones.", "Spin–orbit coupling is left out, which can move the gradients at and beside Au, Np and Te. In our tests it moved some heavy elements' by next to nothing, and Bi's in Bi₂Se₃ by over half.", "The gradients are those of the magnetic state, whose order, uneven filling of the orbitals or slight distortion can give a site a gradient or an asymmetry that the structure's symmetry forbids.", "The remaining notes are on the crystal's structure and ground state.", "Nearly all the compounds of Fr from which the hull is built are copies of like elements' compounds, so a missing competing phase is likelier than usual.", "A partly filled 5f shell has several states in r²SCAN, and a calculation can end in one that is up to 0.1 eV per atom above the lowest, with another gap and another ranking of the magnetic orders.", "The ground state's moments on neptunium are the spins alone, without the orbital moments that spin–orbit coupling brings. The real moments on neptunium, and their order, may be quite different, or they may vanish.", "With moments on an open 5f shell, the gap in r²SCAN+rVV10 was typically one to two thirds of HSE06's in our tests, both without spin–orbit coupling, which may narrow them.", "r²SCAN+rVV10 can choose the wrong magnetic order, or give one to a crystal that really has none."], "caution": "The crystal's structure or ground state is in some doubt; see the notes after the results.", "structure": {"cell": {"a": 4.414, "b": 17.074, "c": 11.415}, "sites": [["Fr", "4c", 0, 0.251, 0.25], ["Au", "4c", 0, 0.5379, 0.25], ["Np", "4a", 0, 0, 0], ["Te", "4c", 0, 0.938, 0.25], ["Te", "8f", 0, 0.3776, 0.5462]], "relaxed_in": "r²SCAN+rVV10", "starting_structure": "a guess, made by putting other elements into another crystal's structure, with its cell estimated from like compounds, by learned potentials and a fit to DFT's volumes"}, "values": {"sites": {"Np": {"isomer_shift_mm_per_s": 9, "quadrupole_coupling_mm_per_s": null}}}, "ground_state": {"method": "r²SCAN+rVV10", "program": "dft", "energy_above_hull_meV_per_atom": 0, "magnetic_order": "antiferromagnetic"}, "notes_on_the_results": {"notes": ["At Np the calculation gives a quadrupole coupling eQVzz of +13.74 mm/s, from Vzz = +7.02 at 35° to its shortest bond (to Te) and η = 0.81, with Vzz in 10²¹ V/m².", "No quadrupole coupling is given as a value, since the f shell may be partly filled, and this calculation can't be relied on for which of its orbitals are filled.", "No hyperfine field is given, since at Np it usually comes mostly from the 5f electrons' orbital moment, which needs spin–orbit coupling.", "The remaining notes are on the crystal's structure and ground state.", "The ground state's band edges weren't searched for again with spin–orbit coupling, so its gap with that may be too wide."]}, "run_times": {"this_property": ["r²SCAN+rVV10 single point with electric field gradients, 2 runs (24 atoms, 96 k-points, spin-polarised, 800 eV cutoff): 6.2 to 15 min each on 32 vCPUs."]}}